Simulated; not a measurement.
{"formula": "WCr3", "space_group": "Fm-3m", "property": "Bader charges", "method": {"name": "r²SCAN, with Bader's analysis of the density", "program": "our DFT code", "known_error": "In our tests on over 100 crystals, our DFT code's and VASP's mean charges of an element differed by 0.01 e in the median, and by about 0.3 e at most, in perchlorates, where our DFT code's match a calculation with all the electrons."}, "notes": ["Sites are numbered by element in the order of the structure's list, and are given only where an element's atoms differ by 0.05 e or more.", "A Bader charge is not an oxidation state: in a salt it's usually smaller, and in an alloy it also counts how the atoms share the space.", "Our own script averages the atoms' charges, and gives any maximum of the density on a bond between two like atoms of a non-metal or metalloid to those atoms.", "Electrons between the atoms, as in an electride, count as an atom's unless the density has a maximum there.", "The values leave out spin–orbit coupling.", "The remaining notes are on the crystal's structure and ground state.", "r²SCAN puts the magnetic metals Cr, Fe and Co too low in energy beside many of their compounds, so one that has been made can seem unstable, most of all where that element is among its competing phases.", "The magnetic orders were compared without spin–orbit coupling, which is strong on W, and can change which is lowest.", "r²SCAN can give a metal moments that are too large, or that the real one lacks, and can choose the wrong order.", "r²SCAN's large moments on Cr made several metals' volumes over 5% too large in our tests."], "structure": {"cell": {"a": 5.981}, "sites": [["W", "4a", 0, 0, 0], ["Cr", "4b", 0.5, 0.5, 0.5], ["Cr", "8c", 0.25, 0.25, 0.25]], "relaxed_in": "r²SCAN", "starting_structure": "a calculated one from the Alexandria database"}, "values": {"mean_charges_e": {"W": -0.72, "Cr": 0.24}, "charges_of_unlike_sites_e": {"Cr1": 0.34, "Cr2": 0.19}, "mean_basin_volumes_Å3": {"W": 18.6, "Cr": 11.6}}, "ground_state": {"method": "r²SCAN", "program": "our DFT code", "energy_above_hull_meV_per_atom": 126, "magnetic_order": "ferrimagnetic"}, "run_times": {"this_property": ["Our DFT code, r²SCAN single point with Bader charges (4 atoms, 16×16×16 k-mesh, spin-polarised): 35 s on 4 vCPUs (AMD EPYC)."]}}